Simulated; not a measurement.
{"formula": "Ta(PO4)2", "space_group": "Pnma", "property": "electric field gradients and quadrupole couplings", "method": {"name": "r²SCAN", "program": "dft", "known_error": "In our tests on 74 crystals, none a known magnet or with a U, 83 quadrupole couplings lay typically 10% from the measured ones, but small ones can be far off, and in four salts with nearly degenerate d orbitals Fe's Mössbauer splittings were mostly 1.6 to 3 times too large."}, "notes": ["The gradients are for atoms at rest. Vzz is the tensor's principal value of largest size. A coupling is the size of eQVzz/h, for the isotope's tabulated quadrupole moment Q (Stone, IAEA, INDC(NDS)-0833, 2021). A site's number counts its element's sites in the structure's order.", "Spin–orbit coupling is left out, which can move the gradients at and beside Ta. In our tests it moved some heavy elements' by next to nothing, and Bi's in Bi₂Se₃ by over half.", "The gradients are those of the magnetic state, whose order, uneven filling of the orbitals or slight distortion can give a site a gradient or an asymmetry that the structure's symmetry forbids. Where it makes a site's atoms differ, the largest is given. An NQR line leaves out the hyperfine field of that order, which would split it.", "The remaining notes are on the crystal's structure and ground state.", "Where the moments lie on non-metals, the gap in r²SCAN can be far narrower than a hybrid functional's.", "r²SCAN can choose the wrong magnetic order, or give one to a crystal that really has none."], "caution": "The crystal's structure or ground state is in some doubt; see the notes after the results.", "values": {"sites": {"Ta": {"Vzz_1e21_V_per_m2": 9.6, "asymmetry": 0.74, "isotope": "181Ta", "quadrupole_coupling_size_MHz": 736, "highest_NQR_line_MHz": 149}, "P1": {"Vzz_1e21_V_per_m2": -5.04, "asymmetry": 0.02}, "P2": {"Vzz_1e21_V_per_m2": -1.6, "asymmetry": 0.17}, "O1": {"Vzz_1e21_V_per_m2": 9.4, "asymmetry": 0.09, "Vzz_axis": "towards a neighbouring P", "isotope": "17O", "quadrupole_coupling_size_MHz": 5.82, "highest_NQR_line_MHz": 1.74}, "O2": {"Vzz_1e21_V_per_m2": -5.9, "asymmetry": 0.54, "Vzz_axis": "at 87° to its shortest bond (to P)", "isotope": "17O", "quadrupole_coupling_size_MHz": 3.65, "highest_NQR_line_MHz": 1.04}, "O3": {"Vzz_1e21_V_per_m2": 9.58, "asymmetry": 0.04, "Vzz_axis": "towards a neighbouring P", "isotope": "17O", "quadrupole_coupling_size_MHz": 5.93, "highest_NQR_line_MHz": 1.78}, "O4": {"Vzz_1e21_V_per_m2": -14.2, "asymmetry": 0.77, "Vzz_axis": "at 88° to its shortest bond (to P)", "isotope": "17O", "quadrupole_coupling_size_MHz": 8.82, "highest_NQR_line_MHz": 2.42}, "O5": {"Vzz_1e21_V_per_m2": 9.38, "asymmetry": 0.13, "Vzz_axis": "towards a neighbouring P", "isotope": "17O", "quadrupole_coupling_size_MHz": 5.81, "highest_NQR_line_MHz": 1.74}, "O6": {"Vzz_1e21_V_per_m2": 9.54, "asymmetry": 0.23, "Vzz_axis": "towards a neighbouring P", "isotope": "17O", "quadrupole_coupling_size_MHz": 5.91, "highest_NQR_line_MHz": 1.75}}}, "structure": {"cell": {"a": 15.151, "b": 5.256, "c": 7.567}, "sites": [["Ta", "4c", 0.1168, 0.25, 0.1563], ["P", "4c", 0.0111, 0.25, 0.7601], ["P", "4c", 0.3057, 0.25, 0.4041], ["O", "4c", 0.0324, 0.25, 0.9607], ["O", "4c", 0.0922, 0.25, 0.6484], ["O", "4c", 0.2114, 0.25, 0.3281], ["O", "4c", 0.3757, 0.25, 0.2569], ["O", "8d", 0.0501, 0.5168, 0.2711], ["O", "8d", 0.1841, 0.512, 1.0179]], "relaxed_in": "r²SCAN", "starting_structure": "a calculated one from the Alexandria database"}, "ground_state": {"method": "r²SCAN", "program": "dft", "energy_above_hull_meV_per_atom": 106, "magnetic_order": "ferromagnetic", "kind_of_order_is_decided_in_this_method": false}, "notes_on_the_results": {"notes": ["By Löwdin's projections, O3's p orbital along the axis of Vzz holds 1.54 electrons, and the two across it 1.75 each on average; O4's p orbital along the axis of Vzz holds 1.83 electrons, and the two across it 1.46 each on average; O6's p orbital along the axis of Vzz holds 1.54 electrons, and the two across it 1.76 each on average. These counts move charge from anions to cations, so they compare only between sites with like neighbours, and to about 0.03 electron. In our tests such counts followed large changes of a gradient, but not always those of about 10%.", "The remaining notes are on the crystal's structure and ground state.", "The magnetic order is undecided, since the lowest states are too close to rank with confidence."]}, "run_times": {"this_property": ["r²SCAN single point with electric field gradients (44 atoms, 64 k-points, spin-polarised): 98 s on 16 vCPUs (Intel Xeon).", "r²SCAN single point (44 atoms, 64 k-points, spin-polarised): 79 s on 16 vCPUs (Intel Xeon).", "Together these used 47 vCPU-minutes."]}}